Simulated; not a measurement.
{"formula": "Zr4AlC2Sb", "space_group": "P-6m2", "property": "relaxed structure and formation energy", "method": {"name": "r²SCAN", "program": "dft", "known_error": "On alloys and other crystals with few anions or none in our tests, it missed measured formation enthalpies by 0.05 eV per atom and volumes by 1.5% on average. Its competing phases and elements may have used any of our builds. Put on one zero, their energies agreed within 0.13 meV per atom in nine of ten, but about one magnetic run in fifty ended in another state."}, "notes": ["A learned potential took the relaxation's first steps, and DFT finished it. No distortion of lower symmetry was looked for, except any that an order of spins or orbitals brings, so the crystal may be unstable against one.", "The values with spin–orbit coupling rest on a further run, with no atom moved. All the others leave it out.", "The hull is built from a list of measured and predicted phases of these elements, in the same method. Most of those were relaxed by a learned potential and then loosely by DFT, which in a few left the potential's cell as it was.", "In our tests the cohesive energies of 22 transition metals missed by 0.4 eV per atom on average, and a compound carries its elements' errors in proportion.", "The states at the Fermi level are averaged over about 0.1 eV.", "A label such as Zr1 counts that element's sites, in the structure's order.", "Our list of phases has no other structure of this formula, so none was compared."], "structure": {"cell": {"a": 3.375, "c": 14.341}, "sites": [["Zr", "2g", 0, 0, 0.3377], ["Zr", "2h", "1/3", "2/3", 0.1637], ["Al", "1a", 0, 0, 0], ["C", "2i", "2/3", "1/3", 0.2512], ["Sb", "1d", "1/3", "2/3", 0.5]], "relaxed_in": "r²SCAN", "before_relaxation": {"source": "a calculated one from the Open Quantum Materials Database", "space_group": "P-6m2", "cell": {"a": 3.377, "c": 14.408}, "sites": [["Zr", "2g", 0, 0, 0.337], ["Zr", "2h", "1/3", "2/3", 0.1631], ["Al", "1a", 0, 0, 0], ["C", "2i", "2/3", "1/3", 0.25], ["Sb", "1d", "1/3", "2/3", 0.5]]}}, "values": {"formation_energy_eV_per_atom": -0.814, "energy_above_hull_meV_per_atom": 64, "cohesive_energy_eV_per_atom": 6.33, "band_gap_eV": 0.0, "states_at_fermi_level_per_eV_per_atom": 0.33, "unenhanced_sommerfeld_coefficient_mJ_per_K2_per_mol_of_atoms": 0.77, "density_g_per_cm3": 6.31, "volume_Å3_per_atom": 17.69, "magnetic_order": "none", "formation_energy_with_spin_orbit_eV_per_atom": -0.815, "band_gap_with_spin_orbit_eV": 0.0, "states_at_fermi_level_with_spin_orbit_per_eV_per_atom": 0.33, "dimensions_of_bonding": 3, "is_polar": false, "nearest_neighbours_Å": {"Zr–C": 2.31, "Zr–Sb": 3.04, "Zr–Al": 3.05}, "neighbours": {"Zr1": "3 C at 2.31 Å, 3 Sb at 3.04 Å and 9 Zr (3 at 3.17 and 6 at 3.38 Å)", "Zr2": "3 C at 2.32 Å, 3 Al at 3.05 Å and 9 Zr (3 at 3.17 and 6 at 3.38 Å)", "Al": "6 Zr at 3.05 Å", "C": "6 Zr (3 at 2.31 and 3 at 2.32 Å) [CZr₆ octahedron, angles 86 to 94°]", "Sb": "6 Zr at 3.04 Å and 6 Sb at 3.38 Å [anticuboctahedron]"}, "shortest_distances_of_other_pairs_Å": {"Al–Al": 3.38}, "lowest_mixture_of_other_formulas": [{"formula": "ZrC", "space_group": "Fm-3m", "share_of_atoms": 0.375, "formation_energy_eV_per_atom": -1.003, "structure_is_from": "the Materials Project"}, {"formula": "Zr5CSb3", "space_group": "P6_3/mcm", "share_of_atoms": 0.281, "formation_energy_eV_per_atom": -0.882, "structure_is_from": "the Materials Project"}, {"formula": "ZrAl2", "space_group": "P6_3/mmc", "share_of_atoms": 0.188, "formation_energy_eV_per_atom": -0.607, "structure_is_from": "the Materials Project"}, {"formula": "Zr3CSb", "space_group": "Cmcm", "share_of_atoms": 0.156, "formation_energy_eV_per_atom": -0.9, "structure_is_from": "Alexandria"}], "energy_above_that_mixture_meV_per_atom": 64}, "notes_on_the_results": {"notes": ["Through its 3 C, each Zr shares edges with 3 Zr, and corners with 9 Zr (Zr–C–Zr 93 to 180°). That count leaves out Al and Sb.", "The formation energy is relative to ω-Zr (lower in r²SCAN than its usual form), fcc Al, graphite and rhombohedral Sb.", "No lower state came from starting with parallel spins."]}, "run_times": {"relaxation_and_ground_state": ["The learned potential PET-MAD, first guess at the structure, which DFT may not use (8 atoms): 23 s on 4 vCPUs (AMD EPYC).", "r²SCAN single point, 5 runs (8 atoms): from 10 s (363 k-points, light settings) to 23 s (900 k-points) on 4 vCPUs (Intel Xeon), summing to 80 s.", "r²SCAN relaxation (8 atoms, 363 k-points, 5 steps): 24 s on 4 vCPUs (Intel Xeon).", "r²SCAN single point with band energies (8 atoms, 432 k-points, bands at 144 k-points): 28 s on 4 vCPUs (Intel Xeon).", "r²SCAN single point with density of states (8 atoms, 162 k-points, 1,296-point k-mesh for the density of states): 20 s on 4 vCPUs (Intel Xeon).", "r²SCAN+SOC single point with density of states (8 atoms, 162 k-points, 1,296-point k-mesh for the density of states): 26 s on 16 vCPUs (Intel Xeon).", "Together these used 19 vCPU-minutes."]}}